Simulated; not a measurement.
{"material": "amorphous SiO₂/largely crystalline HfO₂ with an oxide layer of 75% Dy and 25% Al", "family": "dipole layers between amorphous silica and largely crystalline hafnia", "design": {"dopant": "Dy", "codopant": "Al", "share": 25}, "added_cations_1e14_per_cm2": {"Al": 1.81, "Dy": 5.44}, "method": "Learned potentials made this structure. NEP89 quenched the two films, and PET-MAD relaxed them, and then, with every mass set to 25 u, melted the middle of the stack at 5000 K, held it at 3200 K for 4.5 ps, cooled it to 1400 K in 9 ps and then to 100 K, and relaxed it. r²SCAN in our DFT code at 500 eV (PAW, Γ point, dipole correction) then relaxed it for up to 12 steps, towards 0.12 eV/Å. Atoms tagged 0 stayed where the potentials put them, and those tagged 2 moved as one body. The undoped stacks' and crystalline oxides' values were calculated beforehand in our DFT code, with the same PAW files. A threshold shift is the vacuum step of a blank, which is the same stack with a layer of HfO₂, less this stack's. The learned potential is poor for open 4f shells, so it melted Y in place of Dy, and only the DFT relaxation tells the two apart. There Dy is trivalent, with its 4f electrons held in the core, so their levels are left out of the gap.", "check_against_measurements": "This method missed its check: for six elements, differences between mean shifts were 0.32 V off, where 0.25 was allowed and predicting no change gives 0.44. That supports a large change's direction, and not its size. The other quantities are unchecked. Measured with Al alone, in other stacks: +40 mV for each 10¹⁴/cm² (Suarez-Segovia et al., IEEE Electron Device Letters), and +0.12 V for 0.56 nm of its oxide (Zheng et al., IEEE Transactions on Electron Devices, 2022). Measured with Dy alone, in other stacks: about −0.25 V from a 1 nm cap, of which an unknown share reached the interface (Van Elshocht et al., Journal of Vacuum Science and Technology B 27, 209, 2009).", "limits": "There is no silicon channel, gate metal or fixed charge, and the layer was put at the interface by hand. The potentials have no explicit long-range electrostatics. PET-MAD's energies favour large dipoles more than r²SCAN's do, so it probably exaggerates differences between layers. The slab's free faces can set its gap. The melt's height is fixed by an assumed volume for each oxide, which the added thickness mostly repeats.", "note": "This is one small glass. Its step scatters from glass to glass by 0.6 to 1.2 V, depending on the layer, so only the mean of many is a prediction. A state's shares are as our DFT code divides it among the atoms, and another division would give other shares.", "caution": "Some of these results are doubtful; see the notes after them.", "zero_of_the_shifts": "The blank only adds HfO₂ to HfO₂, which should shift nothing, yet its vacuum step lies 0.26 ± 0.05 V from that of the stack with no layer, for an unknown cause. So the zero of these shifts is unsure by about that much, and those from the blank were mostly more negative than the measured ones.", "threshold_shift_of_all_cells_V": {"mean": -0.287, "standard_error": 0.082, "cells": 128, "mean_from_the_stack_with_no_layer": -0.023}, "r2SCAN": {"vacuum_step_hafnia_less_silica_eV": -0.287, "slab_gap_eV": 3.999, "highest_filled_state_shares": {"O": 0.95, "Si": 0.0, "Hf": 0.04, "Dy": 0.01, "Al": 0.0}, "lowest_empty_state_shares": {"O": 0.55, "Si": 0.1, "Hf": 0.31, "Dy": 0.03, "Al": 0.01}, "threshold_shift_V": -1.332, "largest_force_left_eV_per_angstrom": 0.102, "dopants": {"Al": {"effective_coordination_number": 3.96, "oxygen_bond_angstrom": 1.77, "share_of_its_oxygens_on_Si": 0.5, "share_of_its_oxygens_on_Hf": 0.5}, "Dy": {"effective_coordination_number": 5.85, "oxygen_bond_angstrom": 2.292, "share_of_its_oxygens_on_Si": 0.28, "share_of_its_oxygens_on_Hf": 0.79}}, "Si_O_Si_bridges": 43, "oxygens_on_one_Si": 10, "O_O_bonds": 0}, "structure_from_the_learned_potentials": {"cell_angstrom": [10.5, 10.5, 29.0], "elements": "O O O O O O Si Si O Si Si O Si Si O O O Si O O O O O Si O Si O O O O O O Si O O Si Si Si O Si O O O O Si O O O Si O O Si Si Si O Si O O O Si O Si O O O Si O O O Si O O O Hf O Hf O O Hf O O O O O Hf Hf O O O O O O Hf O Hf O O O O Hf O O O O O O Hf Hf Hf Hf O O Hf O O O Hf Hf O O O Hf O O O Hf Hf Hf O Hf O O O Hf Hf O O Hf O O O O O Hf Dy O O O Al O O Dy O Dy O O Dy O Dy O Al O Dy O", "tags": "01001011010111000000111110000110010111011001010100001110001000111111111121122112221212221211211211112221111212112222212221212222212112111211211111111111111111111111", "positions_angstrom": [[6.141, 8.973, 7.349], [0.946, 5.084, 13.956], [9.391, 1.949, 9.109], [10.166, 5.298, 6.303], [0.774, 7.661, 9.888], [6.963, 2.756, 8.461], [8.336, 3.198, 9.218], [1.237, 9.806, 12.849], [1.742, 6.793, 5.531], [4.972, 8.833, 10.372], [8.683, 5.002, 6.909], [8.643, 0.081, 11.148], [0.06, 4.601, 12.699], [4.167, 9.046, 13.313], [5.403, 3.307, 6.504], [3.148, 7.397, 7.708], [1.824, 9.548, 8.032], [3.17, 6.574, 6.303], [3.683, 3.306, 8.481], [4.172, 9.455, 9.098], [6.566, 8.949, 10.612], [0.634, 3.261, 12.006], [8.915, 7.944, 11.22], [3.788, 3.303, 10.14], [4.59, 7.287, 10.201], [0.199, 6.823, 6.053], [8.494, 9.266, 6.625], [4.538, 7.1, 5.574], [6.724, 8.22, 5.054], [2.666, 9.571, 13.624], [2.775, 2.378, 10.949], [7.877, 6.436, 6.688], [0.592, 8.653, 8.619], [2.29, 5.307, 16.206], [10.077, 9.801, 9.102], [9.023, 0.396, 9.591], [10.455, 7.432, 11.269], [7.814, 3.773, 14.111], [7.638, 0.006, 8.863], [6.472, 3.887, 11.355], [5.019, 7.98, 18.096], [3.407, 5.007, 6.554], [8.854, 4.558, 8.482], [1.244, 7.442, 15.236], [5.357, 8.448, 5.992], [7.783, 2.362, 14.8], [4.016, 9.436, 6.334], [2.18, 1.912, 13.709], [8.147, 7.855, 5.843], [7.968, 3.675, 6.223], [6.979, 1.038, 6.516], [7.304, 10.127, 7.336], [1.73, 2.047, 12.186], [4.928, 5.784, 9.923], [10.477, 5.859, 11.667], [4.506, 4.257, 7.47], [0.11, 7.644, 7.455], [5.345, 5.358, 8.384], [6.175, 5.428, 10.931], [3.329, 9.028, 7.782], [9.567, 7.525, 5.075], [6.842, 2.643, 6.851], [7.908, 3.428, 10.776], [0.291, 10.116, 14.133], [4.323, 9.38, 11.744], [7.882, 9.171, 11.571], [3.654, 4.908, 10.442], [4.342, 7.445, 13.686], [5.285, 2.949, 10.775], [1.003, 5.805, 15.399], [7.494, 9.178, 13.116], [1.193, 0.517, 11.774], [10.315, 3.585, 23.945], [3.306, 9.26, 18.682], [2.112, 7.561, 18.036], [10.313, 10.275, 22.419], [5.063, 9.157, 22.132], [6.832, 5.26, 20.257], [4.991, 6.611, 19.816], [5.063, 6.435, 21.933], [5.064, 3.905, 22.123], [6.811, 3.586, 23.942], [10.364, 7.709, 19.632], [8.563, 9.16, 22.126], [5.05, 1.44, 19.804], [6.813, 5.024, 22.413], [10.316, 6.391, 23.884], [10.311, 1.142, 23.896], [3.448, 0.116, 20.301], [1.562, 9.155, 22.127], [10.238, 5.313, 20.179], [3.358, 7.839, 20.141], [1.562, 7.683, 23.516], [0.127, 2.246, 16.566], [1.68, 6.322, 19.717], [8.564, 3.91, 22.13], [6.834, 7.784, 19.958], [1.575, 10.376, 18.495], [4.64, 5.336, 15.607], [5.669, 5.956, 14.243], [5.071, 1.184, 21.935], [8.563, 6.438, 21.93], [3.31, 8.831, 23.946], [8.535, 10.498, 18.371], [5.092, 0.026, 18.32], [8.238, 2.631, 17.974], [3.507, 3.867, 17.578], [1.563, 2.436, 23.521], [8.579, 6.581, 19.773], [5.062, 7.684, 23.519], [8.238, 5.329, 18.072], [10.18, 2.573, 19.712], [10.315, 5.022, 22.413], [3.314, 6.388, 23.888], [1.568, 6.432, 21.93], [10.311, 8.832, 23.943], [3.313, 10.269, 22.418], [8.282, 6.603, 16.297], [6.812, 6.392, 23.887], [6.814, 8.833, 23.945], [8.564, 1.19, 21.935], [8.547, 1.448, 19.846], [1.565, 3.903, 22.126], [0.771, 8.351, 12.329], [3.314, 3.583, 23.943], [3.314, 5.021, 22.413], [8.562, 7.688, 23.515], [5.065, 2.438, 23.517], [3.316, 1.141, 23.888], [6.772, 9.218, 18.549], [1.559, 1.183, 21.938], [6.499, 7.428, 15.333], [5.464, 2.636, 17.675], [6.813, 10.275, 22.42], [6.72, 3.932, 18.594], [10.166, 0.018, 20.298], [5.023, 5.164, 18.29], [8.564, 2.437, 23.522], [6.787, 10.488, 20.227], [6.755, 2.585, 20.098], [6.818, 1.143, 23.895], [10.098, 5.587, 16.217], [1.755, 4.537, 18.534], [10.313, 9.396, 18.591], [10.178, 3.939, 17.979], [3.372, 5.347, 20.356], [7.431, 5.036, 15.104], [9.09, 4.227, 13.266], [6.836, 9.108, 14.729], [10.386, 9.829, 16.567], [6.501, 4.027, 13.025], [8.73, 1.144, 16.38], [5.187, 9.826, 14.315], [3.408, 7.323, 16.239], [8.363, 7.905, 17.901], [6.972, 10.104, 16.207], [1.617, 0.981, 15.666], [8.986, 7.942, 15.074], [1.61, 1.624, 19.841], [3.217, 2.245, 16.433], [0.005, 8.729, 15.209], [3.322, 9.677, 16.512], [4.905, 0.75, 16.252], [3.499, 2.64, 19.314]]}, "structure_after_r2SCAN": {"cell_angstrom": [10.5, 10.5, 29.0], "elements": "O O O O O O Si Si O Si Si O Si Si O O O Si O O O O O Si O Si O O O O O O Si O O Si Si Si O Si O O O O Si O O O Si O O Si Si Si O Si O O O Si O Si O O O Si O O O Si O O O Hf O Hf O O Hf O O O O O Hf Hf O O O O O O Hf O Hf O O O O Hf O O O O O O Hf Hf Hf Hf O O Hf O O O Hf Hf O O O Hf O O O Hf Hf Hf O Hf O O O Hf Hf O O Hf O O O O O Hf Dy O O O Al O O Dy O Dy O O Dy O Dy O Al O Dy O", "tags": "01001011010111000000111110000110010111011001010100001110001000111111111121122112221212221211211211112221111212112222212221212222212112111211211111111111111111111111", "positions_angstrom": [[6.141, 8.973, 7.349], [0.958, 5.181, 13.917], [9.391, 1.949, 9.109], [10.166, 5.298, 6.303], [0.782, 7.661, 9.876], [6.963, 2.756, 8.461], [8.34, 3.198, 9.216], [1.204, 9.928, 12.772], [1.742, 6.793, 5.531], [4.984, 8.85, 10.361], [8.683, 5.002, 6.909], [8.626, 0.107, 11.138], [0.061, 4.67, 12.684], [4.152, 9.188, 13.257], [5.403, 3.307, 6.504], [3.148, 7.397, 7.708], [1.824, 9.548, 8.032], [3.17, 6.574, 6.303], [3.683, 3.306, 8.481], [4.172, 9.455, 9.098], [6.58, 8.922, 10.541], [0.653, 3.366, 11.944], [8.896, 7.974, 11.185], [3.799, 3.329, 10.134], [4.559, 7.309, 10.228], [0.199, 6.823, 6.053], [8.494, 9.266, 6.625], [4.538, 7.1, 5.574], [6.724, 8.22, 5.054], [2.644, 9.696, 13.5], [2.79, 2.415, 10.939], [7.877, 6.436, 6.688], [0.592, 8.653, 8.619], [2.31, 5.522, 16.125], [10.077, 9.801, 9.102], [9.026, 0.4, 9.588], [10.441, 7.489, 11.256], [7.779, 3.887, 14.065], [7.638, 0.006, 8.863], [6.484, 3.94, 11.321], [4.935, 8.176, 17.909], [3.407, 5.007, 6.554], [8.854, 4.558, 8.482], [1.238, 7.613, 15.112], [5.357, 8.448, 5.992], [7.654, 2.48, 14.757], [4.016, 9.436, 6.334], [2.133, 1.964, 13.662], [8.147, 7.855, 5.843], [7.968, 3.675, 6.223], [6.979, 1.038, 6.516], [7.304, 10.127, 7.336], [1.706, 2.123, 12.143], [4.926, 5.818, 9.913], [10.439, 5.928, 11.664], [4.506, 4.257, 7.47], [0.11, 7.644, 7.455], [5.345, 5.358, 8.384], [6.204, 5.476, 10.873], [3.329, 9.028, 7.782], [9.567, 7.525, 5.075], [6.842, 2.643, 6.851], [7.918, 3.45, 10.766], [0.262, 10.262, 14.042], [4.375, 9.495, 11.693], [7.86, 9.192, 11.531], [3.663, 4.933, 10.433], [4.324, 7.598, 13.645], [5.301, 2.994, 10.756], [1.007, 5.989, 15.318], [7.407, 9.22, 13.05], [1.134, 0.623, 11.68], [10.25, 3.822, 23.774], [3.243, 9.49, 18.531], [2.049, 7.768, 17.889], [10.248, 10.513, 22.249], [4.999, 9.394, 21.962], [6.765, 5.491, 20.086], [4.926, 6.836, 19.65], [4.998, 6.672, 21.762], [4.999, 4.143, 21.952], [6.747, 3.823, 23.772], [10.318, 7.935, 19.523], [8.498, 9.398, 21.956], [4.989, 1.659, 19.645], [6.749, 5.261, 22.242], [10.251, 6.629, 23.714], [10.246, 1.379, 23.726], [3.374, 0.351, 20.128], [1.498, 9.393, 21.957], [10.166, 5.532, 20.001], [3.316, 8.083, 19.984], [1.498, 7.92, 23.346], [0.073, 2.395, 16.505], [1.604, 6.528, 19.554], [8.5, 4.148, 21.96], [6.763, 8.011, 19.775], [1.518, 10.614, 18.296], [4.631, 5.424, 15.441], [5.664, 6.087, 14.129], [5.006, 1.422, 21.765], [8.499, 6.675, 21.76], [3.246, 9.069, 23.776], [8.49, 10.69, 18.244], [5.024, 0.228, 18.158], [8.156, 2.815, 17.83], [3.439, 4.057, 17.469], [1.499, 2.674, 23.351], [8.517, 6.799, 19.619], [4.998, 7.922, 23.349], [8.186, 5.516, 17.93], [10.09, 2.802, 19.599], [10.251, 5.259, 22.243], [3.249, 6.626, 23.718], [1.503, 6.67, 21.76], [10.247, 9.07, 23.773], [3.249, 10.507, 22.248], [8.26, 6.777, 16.188], [6.748, 6.629, 23.717], [6.749, 9.071, 23.775], [8.5, 1.428, 21.765], [8.472, 1.671, 19.698], [1.501, 4.141, 21.956], [0.731, 8.466, 12.272], [3.25, 3.82, 23.773], [3.25, 5.259, 22.243], [8.498, 7.925, 23.344], [5.0, 2.675, 23.347], [3.251, 1.378, 23.717], [6.72, 9.443, 18.37], [1.495, 1.421, 21.768], [6.456, 7.553, 15.28], [5.396, 2.82, 17.563], [6.749, 10.513, 22.25], [6.653, 4.143, 18.449], [10.135, 0.254, 20.134], [4.956, 5.379, 18.121], [8.499, 2.675, 23.351], [6.718, 10.721, 20.047], [6.686, 2.822, 19.964], [6.753, 1.38, 23.725], [10.098, 5.782, 16.127], [1.669, 4.712, 18.403], [10.264, 9.597, 18.471], [10.099, 4.131, 17.863], [3.312, 5.581, 20.176], [7.434, 5.193, 14.999], [9.106, 4.24, 13.249], [6.779, 9.226, 14.674], [10.319, 9.985, 16.442], [6.491, 4.123, 12.969], [8.699, 1.299, 16.284], [5.161, 9.991, 14.244], [3.443, 7.513, 16.151], [8.349, 8.094, 17.773], [6.926, 10.22, 16.144], [1.576, 1.07, 15.668], [8.965, 8.081, 14.94], [1.532, 1.854, 19.674], [3.15, 2.41, 16.353], [-0.027, 8.873, 15.103], [3.265, 9.889, 16.356], [4.862, 0.97, 16.109], [3.437, 2.87, 19.206]]}, "notes_on_the_results": {"known_limit": "Where our DFT code holds a lanthanide's 4f shell in the core, it uses pslibrary's PAW files with an added f projector. That projector was set by agreement with VASP, so a repeat in VASP isn't wholly independent. "}, "run_times": ["melt and quench of 2 cells with the learned potential PET-MAD, 64 runs (164 atoms): 2,226 to 5,604 s each on 4 vCPUs (AMD EPYC, Intel Xeon).", "r²SCAN relaxation in our DFT code, 128 runs (164 atoms): 126 to 999 s each on 16 vCPUs (AMD EPYC, Intel Xeon).", "HSE06 single point in our DFT code, 4 runs (164 atoms): 630 to 1,630 s each on 16 vCPUs (AMD EPYC, Intel Xeon)."]}